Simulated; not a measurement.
{"title": "On GaF₃(01-12) with one added GaF₃ unit, one Ga atom takes 2 Cl in exchange for the surface's halide", "sort": "ligand exchange", "process": "A model of a step in thermal atomic layer etching. Materials and reagents are varied systematically, so this pair needn't be a known or workable etch.", "surface": "GaF₃(01-12) with one added GaF₃ unit. The reacting atom is the added Ga. It starts with 6 F as neighbours, of which 1 F is terminal.", "notation": "Each energy is that of its equation's right side less the left, so it's negative where energy is released. What isn't in square brackets is a gas.", "series": [{"series": "On fluorides and fluorinated surfaces, a metal atom takes 2 Cl in exchange for the surface's halide", "what_changes": "the surface", "here": "GaF₃(01-12) with one added GaF₃ unit"}, {"series": "On surfaces of GaF₃, a metal atom takes 2 Cl in exchange for the surface's halide", "what_changes": "the face or the site", "here": "GaF₃(01-12) with one added GaF₃ unit"}, {"series": "On GaF₃(01-12) with one added GaF₃ unit, one Ga atom takes 2 of an anionic ligand in exchange for the surface's halide", "what_changes": "the ligand", "here": "Cl"}, {"series": "On GaF₃(01-12) with one added GaF₃ unit, one Ga atom takes one Cl after another", "what_changes": "their number", "here": 2}], "method": {"slab": "The slab was cut from the crystal, at r²SCAN+rVV10's lattice, as a stoichiometric and nonpolar one whose ending the learned potential PET-MAD chose. Both its sides were relaxed in r²SCAN+rVV10 before its lowest atoms were held. One formula unit was then put on top, in the lowest place that the potential found, as a model of a rough surface. For this record DFT relaxed all but the 56 held atoms of the slab's 196 (Ga₄₉F₁₄₇), in a periodic cell of 14.21 by 14.21 Å at 86° (2.01 nm²) that is 32.5 Å high.", "dft": "Plane-wave PAW DFT in our DFT code, with a cutoff of 570 eV (around which the plane waves fade out), the Γ point alone, Gaussian smearing of 0.02 eV and a dipole correction. Each gas is one molecule in a box, at the same cutoff. Structures were converged on r²SCAN+rVV10's own forces, to 0.03 eV/Å unless a doubt says otherwise, by our optimiser, in which a learned potential only chooses the next point. Each energy is then a single point with a search for lower electronic states, magnetic ones included. The values in HSE06-D3(BJ), rev-vdW-DF2, RPBE and ωB97M-V are such single points on r²SCAN+rVV10's structures, and not those methods' own minima or saddles. RPBE has no dispersion term, so can put a state that dispersion binds, as it does a large adsorbed molecule, far too high.", "search": "Each changed surface was searched with the potential PET-MAD-S 1.6, learned from r²SCAN without spin, with D3(BJ) added, in 144 to 480 relaxations from random starts, short hot dynamics, ligands placed anew and hops of anions. Only forms in which every ligand is whole and bonded to the reacting atom, and no other metal atom has moved by over 1.6 Å, were counted. Those counts include a deeper search, from new starts and with more moves of anions, for the surface with 2 Cl on its Ga atom and 2 F fewer and the surface without its Ga atom and 3 F. The vacancy was also searched without the limit on moves, which gained 0.1 eV at most. Molecules' shapes and spins were searched with the learned potential OrbMol-v2. DFT relaxed the lowest one or few of each, and its own lowest is given. A lower form may exist.", "crystal": "The bulk crystal is GaF₃ in the space group R-3c, relaxed in r²SCAN+rVV10, with a 5×5×5 mesh of k-points."}, "known_errors": ["This sort missed our check against the temperatures at which chlorosilanes and TiCl₄ begin to etch fluoride powders, which tests only an order. Over 17 cases, the energy of an atom's whole removal from one flat face in r²SCAN+rVV10 put 28 of 38 like pairs (74%) in the measured order, where the mark was 75% and chance gives 50%. Those cases rest on seven slabs, and no other ligand or sort of surface was tested.", "A search with twice the effort and another seed led DFT to a form of one of the changed surfaces over 0.1 eV lower in 11 of 46 repeated cases (by up to 1.33 eV). Those repeats were made without any deeper search. On halides, slabs with 1.5 to 2.1 times the atoms changed 12 cases' energies by 0.076 eV on average (2.1% of their mean size), and by at most 0.22. VASP, on the same structures and where it found the same total moments, changed 26 cases' energies by 0.035 eV on average (1.3% of their mean size), and by at most 0.18. A finer k-mesh changed 24 cases' energies by 0.007 eV on average (0.2% of their mean size), and by at most 0.08.", "With two or more ligands on the atom, one search alone can miss a far lower form. ", "Molecules and crystals passed our check of the changes between like cases, against measured or tabulated enthalpies, which include the vibrations that these energies lack. r²SCAN+rVV10's mean errors, with their shares of the enthalpies' mean size, were 0.17 eV (5%) for 19 sublimations of halides, 0.10 eV (9%) for 13 gaseous dimers and adducts, 0.31 eV (33%) for 9 gas reactions that each exchange two to four F for Cl (half of it from InF₃ alone) and 0.33 eV (35%) for 4 reactions that form gaseous acetylacetonates. In the first two groups its values mostly lie above the enthalpies. On r²SCAN+rVV10's structures the four shares were 4, 8, 50 and 52% in HSE06-D3(BJ); 11, 10, 39 and 46% in rev-vdW-DF2; 43, 42, 41 and 53% in RPBE; 4, 5, 35 and 24% in ωB97M-V.", "Energies are electronic ones, extrapolated to no smearing, with no zero-point, thermal or entropy terms and no spin–orbit coupling. They hold for this slab and coverage, and the slab's size wasn't varied for this case.", "These are differences between minima. No barrier was calculated, nor any decomposition of the ligands, and each gas is the one written molecule, though some would condense or form larger ones."], "values": [{"quantity": "energy to take up the last ligand from its acid", "definition": "[the surface with 1 Cl on its Ga atom and 1 F fewer] + HCl → [the surface with 2 Cl on its Ga atom and 2 F fewer] + HF", "eV": {"r²SCAN+rVV10": -0.14, "HSE06-D3(BJ)": -0.26, "rev-vdW-DF2": -0.21, "RPBE": -0.07, "ωB97M-V": -0.16}, "agreement": "The 4 methods with dispersion agree on the sign, and span 0.12 eV, or 86% of r²SCAN+rVV10's value. RPBE, without dispersion, has the same sign as r²SCAN+rVV10."}, {"quantity": "energy for the atom to leave with its ligands", "definition": "[the surface with 2 Cl on its Ga atom and 2 F fewer] → [the surface without its Ga atom and 3 F] + GaFCl₂", "eV": {"r²SCAN+rVV10": 2.65, "HSE06-D3(BJ)": 2.24, "rev-vdW-DF2": 1.94, "RPBE": 0.59, "ωB97M-V": 2.5}, "agreement": "The 4 methods with dispersion agree on the sign, and span 0.71 eV, or 27% of r²SCAN+rVV10's value. RPBE, without dispersion, has the same sign as r²SCAN+rVV10."}, {"quantity": "energy for the atom to leave as its plain halide", "definition": "[the starting surface] → [the surface without its Ga atom and 3 F] + GaF₃", "eV": {"r²SCAN+rVV10": 3.0, "HSE06-D3(BJ)": 2.49, "rev-vdW-DF2": 2.16, "RPBE": 0.95, "ωB97M-V": 2.8}, "agreement": "The 4 methods with dispersion agree on the sign, and span 0.84 eV, or 28% of r²SCAN+rVV10's value. RPBE, without dispersion, has the same sign as r²SCAN+rVV10."}, {"quantity": "energy of the whole removal from this site", "definition": "[the starting surface] + 2 HCl → [the surface without its Ga atom and 3 F] + GaFCl₂ + 2 HF", "eV": {"r²SCAN+rVV10": 2.2, "HSE06-D3(BJ)": 1.57, "rev-vdW-DF2": 1.39, "RPBE": 0.19, "ωB97M-V": 1.98}, "agreement": "The 4 methods with dispersion agree on the sign, and span 0.81 eV, or 37% of r²SCAN+rVV10's value. RPBE, without dispersion, has the same sign as r²SCAN+rVV10."}, {"quantity": "energy of the whole removal from the bulk crystal", "definition": "[one Ga atom's share of the bulk crystal] + 2 HCl → GaFCl₂ + 2 HF", "eV": {"r²SCAN+rVV10": 2.13, "HSE06-D3(BJ)": 1.61, "rev-vdW-DF2": 1.45, "RPBE": 0.38, "ωB97M-V": 1.93}, "agreement": "The 4 methods with dispersion agree on the sign, and span 0.68 eV, or 32% of r²SCAN+rVV10's value. RPBE, without dispersion, has the same sign as r²SCAN+rVV10."}, {"quantity": "dimerisation energy of the product", "definition": "2 GaFCl₂ → (GaFCl₂)₂", "eV": {"r²SCAN+rVV10": -1.77, "HSE06-D3(BJ)": -1.59, "rev-vdW-DF2": -1.42, "RPBE": -1.02, "ωB97M-V": -1.68}, "agreement": "The 4 methods with dispersion agree on the sign, and span 0.35 eV, or 20% of r²SCAN+rVV10's value. RPBE, without dispersion, has the same sign as r²SCAN+rVV10."}, {"quantity": "energy to take up the last ligand from another reagent", "definition": "[the surface with 1 Cl on its Ga atom and 1 F fewer] + SiCl₄ → [the surface with 2 Cl on its Ga atom and 2 F fewer] + SiFCl₃", "eV": {"r²SCAN+rVV10": -0.68, "HSE06-D3(BJ)": -0.7, "rev-vdW-DF2": -0.69, "RPBE": -0.53, "ωB97M-V": -0.68}, "agreement": "The 4 methods with dispersion agree on the sign, and span 0.02 eV, or 3% of r²SCAN+rVV10's value. RPBE, without dispersion, has the same sign as r²SCAN+rVV10."}, {"quantity": "energy of the whole removal from this site by that reagent", "definition": "[the starting surface] + 2 SiCl₄ → [the surface without its Ga atom and 3 F] + GaFCl₂ + 2 SiFCl₃", "eV": {"r²SCAN+rVV10": 1.12, "HSE06-D3(BJ)": 0.7, "rev-vdW-DF2": 0.43, "RPBE": -0.73, "ωB97M-V": 0.94}, "agreement": "The 4 methods with dispersion agree on the sign, and span 0.69 eV, or 62% of r²SCAN+rVV10's value. RPBE, without dispersion, has the opposite sign to r²SCAN+rVV10."}], "states": {"about": "All of these are r²SCAN+rVV10's, unless a key names another method. An atom's number is its place in the cell, and a bonded neighbour is any atom within about 1.3 times the sum of the covalent radii. A slab's gap and edges are those of the whole thin slab at its k-points, surface states and underside included, so they aren't the material's own. Where a molecule has no bound empty level, its LUMO is a state of its box. The dipole is the whole cell's, and is positive where its positive end is on top. Numbers differ from state to state. Positions are those of the reacting atom, its ligands and their bonded neighbours, or of the atoms around a vacancy, with the vacuum along +z.", "each": [{"state": "the starting surface", "formula": "Ga₄₉F₁₄₇", "bonded_neighbours_Å": {"Ga193": "F195 1.72, F194 1.91, F196 1.93, F177 1.97, F184 1.98, F172 2.29"}, "bonds_that_tie_it_to_the_surface_Å": {"Ga193": [1.91, 1.93, 1.97, 1.98, 2.29]}, "bader_charges_e": {"Ga193": 2.18}, "gap_eV": {"r²SCAN+rVV10": 4.47, "HSE06-D3(BJ)": 6.02}, "band_edges_from_the_vacuum_eV": {"r²SCAN+rVV10": {"highest_filled": -10.18, "lowest_empty": -5.71}, "HSE06-D3(BJ)": {"highest_filled": -11.37, "lowest_empty": -5.35}}, "dipole_e_Å": 0.08, "positions_Å": "F172 0.56 9.53 14.96; F177 -1.67 8.30 16.71; F184 1.10 10.98 16.79; Ga193 -0.15 9.48 17.13; F194 -1.40 10.79 16.54; F195 -0.20 9.50 18.85; F196 1.08 8.05 16.71"}, {"state": "the surface with 1 Cl on its Ga atom and 1 F fewer", "formula": "Ga₄₉ClF₁₄₆", "other_starts_relaxed_by_dft_lie_higher_by_eV": [0.0, 0.15, 0.15], "bonded_neighbours_Å": {"Ga192": "F193 1.92, F195 1.93, F194 1.99, F183 1.99, Cl196 2.09"}, "bonds_that_tie_it_to_the_surface_Å": {"Ga192": [1.92, 1.93, 1.99, 1.99]}, "ligands'_bonds_to_metal_atoms_Å": ["Cl: Cl196–Ga192 2.09"], "rise_from_its_starting_place_Å": 0.09, "bader_charges_e": {"Ga192": 2.03, "Cl196": -0.53}, "gap_eV": {"r²SCAN+rVV10": 3.4, "HSE06-D3(BJ)": 4.46}, "dipole_e_Å": 0.29}, {"state": "the surface with 2 Cl on its Ga atom and 2 F fewer", "formula": "Ga₄₉Cl₂F₁₄₅", "other_starts_relaxed_by_dft_lie_higher_by_eV": [0.0, 0.16, 0.21], "bonded_neighbours_Å": {"Ga193": "F194 1.90, F177 2.01, F184 2.01, Cl196 2.10, Cl195 2.33"}, "bonds_that_tie_it_to_the_surface_Å": {"Ga193": [1.9, 2.01, 2.01]}, "ligands'_bonds_to_metal_atoms_Å": ["Cl: Cl195–Ga44 2.32, Cl195–Ga193 2.33", "Cl: Cl196–Ga193 2.10"], "rise_from_its_starting_place_Å": 0.21, "bader_charges_e": {"Ga193": 1.94, "Cl195": -0.51, "Cl196": -0.53, "sum over the ligands": -1.04}, "gap_eV": {"r²SCAN+rVV10": 3.41, "HSE06-D3(BJ)": 4.46}, "band_edges_from_the_vacuum_eV": {"r²SCAN+rVV10": {"highest_filled": -8.86, "lowest_empty": -5.44}, "HSE06-D3(BJ)": {"highest_filled": -9.54, "lowest_empty": -5.08}}, "dipole_e_Å": 0.37, "positions_Å": "Ga44 1.25 7.68 14.85; F177 -1.73 8.37 16.75; F184 1.02 11.06 16.81; Ga193 -0.27 9.61 17.35; F194 -1.47 10.85 16.55; Cl195 1.31 7.92 17.15; Cl196 -0.55 9.85 19.41"}, {"state": "HCl", "formula": "HCl", "bonded_neighbours_Å": {"H1": "Cl2 1.28"}, "bader_charges_e": {"H1": 0.29, "Cl2": -0.29}}, {"state": "HF", "formula": "HF", "bonded_neighbours_Å": {"H1": "F2 0.92"}, "bader_charges_e": {"H1": 0.72, "F2": -0.72}}, {"state": "the surface without its Ga atom and 3 F", "formula": "Ga₄₈F₁₄₄", "other_starts_relaxed_by_dft_lie_higher_by_eV": [0.28, 0.46], "bonded_neighbours_Å": {"F172": "Ga44 1.84, Ga48 1.94", "F184": "Ga48 1.74", "F177": "Ga15 1.74", "Ga44": "F173 1.83, F96 1.84, F172 1.84, F171 1.85, F175 1.85", "Ga29": "F78 1.83, F135 1.84, F116 1.84, F77 1.85, F97 1.85"}, "gap_eV": {"r²SCAN+rVV10": 4.49, "HSE06-D3(BJ)": 6.03}, "dipole_e_Å": 0.01, "positions_Å": "Ga29 -2.14 11.32 14.68; Ga44 1.17 7.77 14.68; F172 1.01 9.45 15.44; F177 -2.69 8.33 16.70; F184 1.10 11.87 16.70"}, {"state": "GaFCl₂", "formula": "GaCl₂F", "bonded_neighbours_Å": {"Ga1": "F2 1.73, Cl4 2.09, Cl3 2.09"}, "bader_charges_e": {"Ga1": 1.76, "F2": -0.7, "Cl3": -0.53, "Cl4": -0.53}, "homo_lumo_gap_eV": {"r²SCAN+rVV10": 5.86, "HSE06-D3(BJ)": 6.82}, "positions_Å": "Ga1 8.15 7.65 7.91; F2 8.42 9.35 7.76; Cl3 6.90 6.72 6.51; Cl4 9.10 6.64 9.48"}, {"state": "GaF₃", "formula": "GaF₃", "bonded_neighbours_Å": {"Ga1": "F4 1.72, F2 1.72, F3 1.72"}, "bader_charges_e": {"Ga1": 2.07, "F4": -0.69}}, {"state": "(GaFCl₂)₂", "formula": "Ga₂Cl₄F₂", "bonded_neighbours_Å": {"Ga1": "F2 1.91, F6 1.91, Cl4 2.09, Cl3 2.09", "Ga5": "F2 1.91, F6 1.91, Cl8 2.09, Cl7 2.09"}, "bader_charges_e": {"Ga1": 1.82, "Ga5": 1.82, "F6": -0.74, "Cl8": -0.54}}, {"state": "SiCl₄", "formula": "SiCl₄", "bonded_neighbours_Å": {"Si1": "Cl3 2.02, Cl2 2.02, Cl5 2.02, Cl4 2.02"}, "bader_charges_e": {"Si1": 3.03, "Cl5": -0.76}}, {"state": "SiFCl₃", "formula": "SiCl₃F", "bonded_neighbours_Å": {"Si1": "F2 1.57, Cl3 2.01, Cl4 2.01, Cl5 2.01"}, "bader_charges_e": {"Si1": 3.14, "F2": -0.86, "Cl5": -0.76}}]}, "run_times": ["r²SCAN+rVV10 relaxation in our DFT code, with the learned potential PET-MAD choosing the steps, 15 runs (192 to 196 atoms): 83 to 380 s each on 16 vCPUs (AMD EPYC, Intel Xeon).", "r²SCAN+rVV10 single point in our DFT code, with a search for lower electronic states, 15 runs (192 to 196 atoms): 132 to 556 s each on 16 vCPUs (AMD EPYC, Intel Xeon).", "search for low forms with the learned potential PET-MAD and D3(BJ), 8 runs (192 to 196 atoms): 2,383 to 5,739 s each on 16 vCPUs (AMD EPYC, Intel Xeon).", "rev-vdW-DF2 single point in our DFT code, with a search for lower electronic states, 5 runs (192 to 196 atoms): 103 to 224 s each on 16 vCPUs (AMD EPYC, Intel Xeon).", "RPBE single point in our DFT code, with a search for lower electronic states, 5 runs (192 to 196 atoms): 83 to 273 s each on 16 vCPUs (AMD EPYC, Intel Xeon).", "HSE06-D3(BJ) single point in our DFT code, with a search for lower electronic states, 3 runs (192 to 196 atoms): 747 to 936 s each on 16 vCPUs (Intel Xeon).", "a run of our DFT code that needed more memory, 3 runs (192 to 196 atoms): 757 to 2,303 s each on 16 vCPUs (AMD EPYC, Intel Xeon).", "ωB97M-V single point in our DFT code, with a search for lower electronic states, 3 runs (192 to 196 atoms): 1,040 to 5,273 s each on 32 vCPUs (AMD EPYC, Intel Xeon).", "HSE06-D3(BJ) single point in our DFT code, with a search for lower electronic states, 2 runs (196 atoms): 23 s each on one H100.", "ωB97M-V single point in our DFT code, with a search for lower electronic states, 2 runs (196 atoms): 70 to 73 s each on one H100.", "search for a molecule's low forms with the learned potential OrbMol-v2, 7 runs (2 to 7 atoms): 9 to 20 s each on 8 vCPUs (AMD EPYC, Intel Xeon).", "r²SCAN+rVV10 relaxation of a molecule in our DFT code, with the learned potential OrbMol-v2 choosing the steps, 7 runs (2 to 8 atoms): 12 to 17 s each on 16 vCPUs (AMD EPYC).", "r²SCAN+rVV10 single point of a molecule in our DFT code, with a search for lower electronic states, 6 runs (2 to 5 atoms): 28 to 37 s each on 8 vCPUs (AMD EPYC).", "rev-vdW-DF2 single point of a molecule in our DFT code, with a search for lower electronic states, 6 runs (2 to 5 atoms): 18 to 26 s each on 8 vCPUs (AMD EPYC).", "RPBE single point of a molecule in our DFT code, with a search for lower electronic states, 6 runs (2 to 5 atoms): 9 to 12 s each on 8 vCPUs (AMD EPYC).", "HSE06-D3(BJ) single point of a molecule in our DFT code, with a search for lower electronic states, 6 runs (2 to 5 atoms): 17 to 28 s each on 8 vCPUs (AMD EPYC).", "ωB97M-V single point of a molecule in our DFT code, with a search for lower electronic states, 6 runs (2 to 5 atoms): 60 to 99 s each on 8 vCPUs (AMD EPYC).", "r²SCAN+rVV10 single point of a molecule in our DFT code, with a search for lower electronic states (8 atoms): 21 s on 16 vCPUs (AMD EPYC).", "rev-vdW-DF2 single point of a molecule in our DFT code, with a search for lower electronic states (8 atoms): 17 s on 16 vCPUs (AMD EPYC).", "RPBE single point of a molecule in our DFT code, with a search for lower electronic states (8 atoms): 9 s on 16 vCPUs (AMD EPYC).", "HSE06-D3(BJ) single point of a molecule in our DFT code, with a search for lower electronic states (8 atoms): 14 s on one H200.", "ωB97M-V single point of a molecule in our DFT code, with a search for lower electronic states (8 atoms): 23 s on one H200.", "r²SCAN+rVV10 single point of the bulk crystal in our DFT code, with a search for lower electronic states (8 atoms): 5 s on 16 vCPUs (AMD EPYC).", "rev-vdW-DF2 single point of the bulk crystal in our DFT code, with a search for lower electronic states (8 atoms): 5 s on 16 vCPUs (AMD EPYC).", "RPBE single point of the bulk crystal in our DFT code, with a search for lower electronic states (8 atoms): 4 s on 16 vCPUs (AMD EPYC).", "HSE06-D3(BJ) single point of the bulk crystal in our DFT code, with a search for lower electronic states (8 atoms): 56 s on 16 vCPUs (AMD EPYC).", "ωB97M-V single point of the bulk crystal in our DFT code, with a search for lower electronic states (8 atoms): 18 s on one H200."]}